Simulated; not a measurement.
{"formula": "KBa4Ti5O14F", "space_group": "P4/mmm", "property": "electric field gradients and quadrupole couplings", "method": {"name": "r²SCAN", "program": "dft", "known_error": "In our tests on 74 crystals, 83 quadrupole couplings of various elements lay typically 10% from the measured ones, and within 25% four times in five, though small ones can be far off."}, "notes": ["The gradients are for atoms at rest. Vzz is the tensor's principal value of largest size. A coupling is the size of eQVzz/h, for the isotope's tabulated quadrupole moment Q (Stone, IAEA, INDC(NDS)-0833, 2021). A site's number counts its element's sites in the structure's order.", "The remaining notes are on the crystal's structure and ground state.", "The gap in r²SCAN is typically 20 to 30% too narrow, by our tests."], "caution": "Some of these results are doubtful; see the notes after them.", "values": {"sites": {"K": {"Vzz_1e21_V_per_m2": -1.07, "asymmetry": 0.0, "isotope": "39K", "quadrupole_coupling_size_MHz": 1.56, "highest_NQR_line_MHz": 0.779}, "Ba1": {"Vzz_1e21_V_per_m2": -2.04, "asymmetry": 0.0, "isotope": "137Ba", "quadrupole_coupling_size_MHz": 11.7, "highest_NQR_line_MHz": 5.83}, "Ba2": {"Vzz_1e21_V_per_m2": -0.3, "asymmetry": 0.0, "isotope": "137Ba", "quadrupole_coupling_size_MHz": 1.72, "highest_NQR_line_MHz": 0.859}, "Ti1": {"Vzz_1e21_V_per_m2": 1.21, "asymmetry": 0.0, "Vzz_axis": "along c (towards a neighbouring O)", "isotope": "49Ti", "quadrupole_coupling_size_MHz": 7.21, "highest_NQR_line_MHz": 1.55}, "Ti2": {"Vzz_1e21_V_per_m2": 4.82, "asymmetry": 0.0, "Vzz_axis": "along c (along its bonds to F and O)", "isotope": "49Ti", "quadrupole_coupling_size_MHz": 28.8, "highest_NQR_line_MHz": 6.17}, "Ti3": {"Vzz_1e21_V_per_m2": 1.54, "asymmetry": 0.0, "Vzz_axis": "along c (towards a neighbouring O)", "isotope": "49Ti", "quadrupole_coupling_size_MHz": 9.19, "highest_NQR_line_MHz": 1.97}, "O1": {"Vzz_1e21_V_per_m2": 2.68, "asymmetry": 0.19, "isotope": "17O", "quadrupole_coupling_size_MHz": 1.66, "highest_NQR_line_MHz": 0.494}, "O2": {"Vzz_1e21_V_per_m2": 3.51, "asymmetry": 0.0, "isotope": "17O", "quadrupole_coupling_size_MHz": 2.17, "highest_NQR_line_MHz": 0.651}, "O3": {"Vzz_1e21_V_per_m2": 3.23, "asymmetry": 0.0, "isotope": "17O", "quadrupole_coupling_size_MHz": 2.0, "highest_NQR_line_MHz": 0.6}, "O4": {"Vzz_1e21_V_per_m2": 2.83, "asymmetry": 0.88, "isotope": "17O", "quadrupole_coupling_size_MHz": 1.75, "highest_NQR_line_MHz": 0.472}, "O5": {"Vzz_1e21_V_per_m2": 2.7, "asymmetry": 0.27, "isotope": "17O", "quadrupole_coupling_size_MHz": 1.67, "highest_NQR_line_MHz": 0.495}, "F": {"Vzz_1e21_V_per_m2": 8.11, "asymmetry": 0.0}}}, "structure": {"cell": {"a": 3.968, "c": 20.101}, "sites": [["K", "1a", 0, 0, 0], ["Ba", "2g", 0, 0, 0.1983], ["Ba", "2g", 0, 0, 0.3999], ["Ti", "1d", 0.5, 0.5, 0.5], ["Ti", "2h", 0.5, 0.5, 0.1044], ["Ti", "2h", 0.5, 0.5, 0.301], ["O", "2e", 0, 0.5, 0.5], ["O", "2h", 0.5, 0.5, 0.2003], ["O", "2h", 0.5, 0.5, 0.4001], ["O", "4i", 0, 0.5, 0.1016], ["O", "4i", 0, 0.5, 0.3006], ["F", "1c", 0.5, 0.5, 0]], "relaxed_in": "r²SCAN", "starting_structure": "a calculated one from the Materials Project"}, "ground_state": {"method": "r²SCAN", "program": "dft", "energy_above_hull_meV_per_atom": 27, "magnetic_order": "none"}, "notes_on_the_results": {"notes": ["Where the asymmetry is near 1, Vzz's sign and axis say little."]}, "run_times": {"this_property": ["r²SCAN single point with electric field gradients (25 atoms, 128 k-points): 45 s on 4 vCPUs (Intel Xeon)."]}}